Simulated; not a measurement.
{"formula": "Ca2Au3Ga2", "space_group": "Cmcm", "property": "orbital make-up of the electronic states", "method": {"name": "r²SCAN, with Löwdin's projections of the states", "program": "our DFT code", "known_error": "In our tests on 61 crystals, our DFT code and VASP agreed within 0.05 eV on a centre and 1 point on a share nine times in ten, but another choice of orbitals often changes a share by 10 to 60% of itself, and typically moves a centre by 0.1 eV, or by 0.3 for an early metal's d and 0.7 for a metal's p."}, "notes": ["Our DFT code projects the states on free atoms' orbitals, made orthogonal by Löwdin's method, and our own script averages over energy, so counts and shares are approximate.", "A shell's centre is the mean energy of the middle 80% of its filled states, over all its element's atoms, and its marks are the means around their 10% and 90% points. Its count includes its share of the bonds, so a formally empty shell has one too.", "Energies are from the Fermi level, and states are counted down to −12 eV, or −17 for Ga 4s and Ga 4p. A shell may have gaps between its marks, so its centre is a mean and needn't be a level. Weight in a distant band can pull a mark far out, and the centre too.", "Densities of states are of both spins, and are converged to about 5%, except beside narrow peaks and in dips. Those at the Fermi level are averaged over about 0.1 eV, so beside a steep edge they take in its tail.", "The rest of the states lies in shells that aren't named, such as most elements' outer s, or in no orbital, as between the atoms. Most metals' empty p shells aren't projected on, so their neighbours' counts and shares take in part of that weight.", "The empty d shell of Ca is projected on for the shares, and not for the counts.", "The d shell of Ca is wide enough to take in part of the neighbours' states, so its weight at the Fermi level can be too high.", "These states are calculated without spin–orbit coupling, which would split Au 5d."], "structure": {"cell": {"a": 4.235, "b": 19.255, "c": 7.352}, "sites": [["Ca", "4c", 0, 0.0539, 0.25], ["Ca", "4c", 0, 0.8457, 0.25], ["Au", "4c", 0, 0.2222, 0.25], ["Au", "8f", 0, 0.4337, 0.0555], ["Ga", "8f", 0, 0.3064, 0.5548]], "relaxed_in": "r²SCAN", "starting_structure": "a calculated one from the Alexandria database"}, "values": {"filled_shells": {"Au 5d": {"electrons_per_atom": 9.7, "centre_eV": -5.06, "lower_mark_eV": -6.1, "upper_mark_eV": -3.8}, "Ga 4s": {"electrons_per_atom": 1.4, "centre_eV": -6.41, "lower_mark_eV": -9.4, "upper_mark_eV": -1.5}, "Ga 4p": {"electrons_per_atom": 2.5, "centre_eV": -3.31, "lower_mark_eV": -7.2, "upper_mark_eV": -0.5}}, "states_at_the_fermi_level_per_eV_per_atom": 0.35, "mean_states_per_eV_per_atom_in_ranges_from_the_fermi_level": {"−1.5 to 0 eV": 0.34, "−0.3 to 0 eV": 0.37, "0 to 0.3 eV": 0.37, "0 to 1.5 eV": 0.43}, "shares_at_the_fermi_level_percent": {"Ga 4p": 31, "Ca 3d": 26, "Au 5d": 7, "Ga 4s": 5, "the rest": 30}, "states_at_the_fermi_level_per_eV_per_atom_of_its_element": {"Ca 3d": 0.32, "Au 5d": 0.056, "Ga 4s": 0.064, "Ga 4p": 0.39}}, "ground_state": {"method": "r²SCAN", "program": "our DFT code", "energy_above_hull_meV_per_atom": 17, "magnetic_order": "none"}, "notes_on_the_results": {"notes": ["Within 1.5 eV of the Fermi level the density of states, per eV and atom and averaged over about 0.1 eV, is highest (0.51) at +1.20 eV. Within 1.5 eV of the Fermi level it is lowest (0.28) at the lower end of that range."]}, "run_times": {"this_property": ["Our DFT code, r²SCAN single point with density of states, 2 runs (14 atoms, 405 k-points, 2,304-point k-mesh for the density of states): 77 to 79 s each on 16 vCPUs (AMD EPYC).", "Of these, the runs added for the analysis of the shells (methods run: r²SCAN) used 21 vCPU-minutes.", "Of these, the runs added for the analysis of the Fermi level (methods run: r²SCAN) used 21 vCPU-minutes.", "A calculation may also rest on runs that weren't added for it."]}}